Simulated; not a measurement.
{"formula": "NiPd2Sb2", "space_group": "Ibam", "property": "orbital make-up of the electronic states", "method": {"name": "r²SCAN, with Löwdin's projections of the states", "program": "our DFT code", "known_error": "In our tests on 61 crystals, our DFT code and VASP agreed within 0.05 eV on a centre and 1 point on a share nine times in ten, but another choice of orbitals often changes a share by 10 to 60% of itself, and typically moves a centre by 0.1 eV, or by 0.3 for an early metal's d and 0.7 for a metal's p."}, "notes": ["Our DFT code projects the states on free atoms' orbitals, made orthogonal by Löwdin's method, and our own script averages over energy, so counts and shares are approximate.", "A shell's centre is the mean energy of the middle 80% of its filled states, over all its element's atoms, and its marks are the means around their 10% and 90% points. Its count includes its share of the bonds, so a formally empty shell has one too.", "Energies are from the Fermi level, and states are counted down to −12 eV, or −17 for Sb 5s and Sb 5p. A shell may have gaps between its marks, so its centre is a mean and needn't be a level. Weight in a distant band can pull a mark far out, and the centre too.", "Densities of states are of both spins, and are converged to about 5%, except beside narrow peaks and in dips. Those at the Fermi level are averaged over about 0.1 eV, so beside a steep edge they take in its tail.", "The rest of the states lies in shells that aren't named, such as most elements' outer s, or in no orbital, as between the atoms. Most metals' empty p shells aren't projected on, so their neighbours' counts and shares take in part of that weight.", "These states are calculated without spin–orbit coupling, which would split Sb 5p."], "structure": {"cell": {"a": 6.345, "b": 11.024, "c": 5.1}, "sites": [["Ni", "4a", 0, 0, 0.25], ["Pd", "8j", 0.139, 0.3965, 0], ["Sb", "8j", 0.2245, 0.1484, 0]], "relaxed_in": "r²SCAN", "starting_structure": "a calculated one from the Alexandria database"}, "values": {"filled_shells": {"Ni 3d": {"electrons_per_atom": 8.9, "centre_eV": -1.93, "lower_mark_eV": -3.7, "upper_mark_eV": -0.9}, "Pd 4d": {"electrons_per_atom": 9.3, "centre_eV": -3.24, "lower_mark_eV": -5.0, "upper_mark_eV": -1.6}, "Sb 5s": {"electrons_per_atom": 1.7, "centre_eV": -9.6, "lower_mark_eV": -11.3, "upper_mark_eV": -2.5}, "Sb 5p": {"electrons_per_atom": 3.3, "centre_eV": -3.85, "lower_mark_eV": -6.1, "upper_mark_eV": -0.8}}, "states_at_the_fermi_level_per_eV_per_atom": 0.41, "mean_states_per_eV_per_atom_in_ranges_from_the_fermi_level": {"−1.5 to 0 eV": 0.87, "−0.3 to 0 eV": 0.45, "0 to 0.3 eV": 0.31, "0 to 1.5 eV": 0.37}, "shares_at_the_fermi_level_percent": {"Sb 5p": 43, "Ni 3d": 22, "Pd 4d": 21, "Sb 5s": 5, "the rest": 10}, "states_at_the_fermi_level_per_eV_per_atom_of_its_element": {"Ni 3d": 0.45, "Pd 4d": 0.21, "Sb 5s": 0.049, "Sb 5p": 0.43}}, "ground_state": {"method": "r²SCAN", "program": "our DFT code", "energy_above_hull_meV_per_atom": 1, "magnetic_order": "none"}, "notes_on_the_results": {"notes": ["Within 1.5 eV of the Fermi level the density of states, per eV and atom and averaged over about 0.1 eV, is highest (1.54) at −1.20 eV. Within 1.5 eV of the Fermi level it is lowest (0.26) at +0.40 eV."]}, "run_times": {"this_property": ["Our DFT code, r²SCAN single point with density of states (10 atoms, 8×8×8 k-mesh, 14×14×14 k-mesh for the density of states): 42 s on 16 vCPUs (AMD EPYC)."]}}